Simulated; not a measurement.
{"formula": "MoPt6Au", "space_group": "P4/mmm", "property": "magnetic ground state among collinear orders", "method": {"name": "r²SCAN", "program": "dft", "known_error": "On metals with no moment on V to Ni or in an f shell in our tests, it told rightly whether a magnet has a net moment or is an antiferromagnet in 4 of 7, gave moments to 7 of 18 that have no magnetic order, and made weak magnets' moments several times too large. Its competing phases and elements may have used any of our builds. Put on one zero, their energies agreed within 0.13 meV per atom in nine of ten, but about one magnetic run in fifty ended in another state."}, "notes": ["The moments are spins alone, and a site's is that within a sphere whose radius is about 0.4 of its atom's shortest bond.", "The values with spin–orbit coupling rest on a further run, with no atom moved and the spins started along c. All the others leave it out."], "caution": "Some of these results are doubtful; see the notes after them.", "structure": {"cell": {"a": 3.959, "c": 7.916}, "sites": [["Mo", "1a", 0, 0, 0], ["Pt", "1c", 0.5, 0.5, 0], ["Pt", "1d", 0.5, 0.5, 0.5], ["Pt", "4i", 0, 0.5, 0.2383], ["Au", "1b", 0, 0, 0.5]], "relaxed_in": "r²SCAN", "starting_structure": "a calculated one from the Alexandria database"}, "values": {"magnetic_order": "antiferromagnetic", "kind_of_order_is_decided_in_this_method": false, "net_moment_μB_per_formula_unit": 0.0, "site_moments_μB": {"Mo": [0.44, -0.44]}, "with_spin_orbit": {"sizes_of_spin_moments_μB": {"Mo": 0.37}}, "without_it_on_the_same_k_points": {"sizes_of_spin_moments_μB": {"Mo": 0.38}}, "list_of_orders": [{"order": "the ground state's order (spins opposed in none of the Mo–Mo pairs at 3.96 Å and all at 7.90 Å)", "energy_meV_per_magnetic_atom": -4.2}, {"order": "spins opposed in all of the Mo–Mo pairs at 3.96 Å and all at 7.90 Å (0.3 μB on Mo)", "energy_meV_per_magnetic_atom": -3.4}, {"order": "parallel spins (0.3 μB on Mo)", "energy_meV_per_magnetic_atom": 0}, {"order": "spins opposed in all of the Mo–Mo pairs at 3.96 Å and none at 7.90 Å (0.2 μB on Mo)", "energy_meV_per_magnetic_atom": 4.4}]}, "ground_state": {"method": "r²SCAN", "program": "dft", "energy_above_hull_meV_per_atom": 27}, "notes_on_the_results": {"notes": ["By their coarse meshes of k-points, the list's energies can be several meV off.", "The magnetic order is undecided, since the lowest states are too close to rank with confidence. One of them has a net moment of 0.5 μB per formula unit, and the values are for another. Spins are parallel out to 5.60 Å, and opposed in 1/3 of the Mo–Mo pairs at 7.92 Å and in half at 8.85 Å. The spins form alternating (001) layers, 7.9 Å apart. DFT often gives a metal weak moments that the real one lacks, so this one's may not be real.", "This is the lowest state found from seven collinear starts. The list's distances and energies, per Mo, are from rougher runs with fewer k-points, on the structure relaxed from parallel spins. With the two compared states relaxed and with the full k-points, this state lies 1.9 meV per Mo below parallel spins. The list leaves out the state without moments, which lies at +5.1."]}}